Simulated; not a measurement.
{"material": "amorphous Hf₆₀Si₃₅Mg₅ oxide", "family": "amorphous high-κ oxides", "design": {"base": "Hf", "second": "Si", "second_percent": 35, "third": "Mg", "third_percent": 5, "fourth": null, "fourth_percent": 0, "nitrogen": 0}, "nominal_atomic_percent": {"Hf": 20.34, "Mg": 1.69, "O": 66.1, "Si": 11.86}, "method": "One cell of this glass, which learned potentials quenched from the melt and DFT then relaxed. One cell's values scatter about the glass's. Springs kept the hot anions from pairing. So fast a quench leaves more disorder than a real glass has, and the composition may really crystallise or unmix. VASP then calculated the cells in r²SCAN+rVV10 at one k-point, without spin. A cell counts as relaxed if no force is over 0.15 eV/Å. A learned potential proposes how the ions follow a strain or a field, and directions in which it slides are pinned. That can leave one cell's modulus a fifth too high. The moduli are Voigt's averages, an upper bound. Neighbours are counted within 1.32 times the cation's usual distance to its three nearest anions, and their means are over the cations. The mean bond length averages each kind of bond's median. The formation energy is from the elements' crystals and molecules, whose runs had their own cutoff and k-meshes, with no correction. The electrons' responses are plain r²SCAN's. The spectrum is of independent electrons on a finer mesh, with the empty bands raised by HSE06's shift. Tauc's line is fitted where α is 30,000 to 200,000 per cm, and no gap is given where it ends well below the cells' lowest transitions. The index is at 633 nm, from ε∞ in a finite field, with that spectrum's dispersion.", "check_against_measurements": {"summary": "Against measurements on dense films and bulk glasses of oxides and oxynitrides, this method's mean error, and its root-mean-square error in a change, were: density 1% low and 5% (45 cases); Young's modulus 18% low and 21% (29 cases); index 1% high and 3% (34 cases); dielectric constant κ 3% low and 37% (76 cases); Tauc gap 13% low and 23% (31 cases, and 1 with no value). Over amorphous materials of all sorts, they were 1% high and 2% for 50 bond lengths, and 1% high and 13% for 53 coordination numbers. No formation energy or thermal conductivity was compared.", "properties": {"density": {"bar": "met", "least_change_taken_as_resolved": "12%"}, "Young's modulus": {"bar": "missed, with an error in a change of 21% (23% among films), against a bar of 11% and 64% for predicting no change", "least_change_taken_as_resolved": "26%"}, "refractive index": {"bar": "missed, with an error in a change of 4.1% among films, against a bar of 3.5% and 19% for predicting no change", "least_change_taken_as_resolved": "7%"}, "dielectric constant κ": {"bar": "missed, with an error in a change of 37% (45% among films), against a bar of 15% and 90% for predicting no change", "least_change_taken_as_resolved": "57%"}, "Tauc gap": {"bar": "missed, with an error in a change of 23%, against a bar of 9% and 39% for predicting no change", "least_change_taken_as_resolved": "26%"}, "mean bond length": {"bar": "missed, with an error in a change of 2.7% among films, against a bar of 2% and 22% for predicting no change", "least_change_taken_as_resolved": "4%"}, "mean coordination number": {"bar": "missed, with an error in a change of 13% (15% among films), against a bar of 10% and 69% for predicting no change", "least_change_taken_as_resolved": "17%"}}}, "atoms_in_the_cell": {"Hf": 21, "Mg": 1, "O": 67, "Si": 12}, "density_g_per_cm3": 6.49, "youngs_modulus_gpa": 90.363, "mean_coordination": 5.235, "mean_bond_length_angstrom": 1.962, "formation_energy_ev_per_atom": -3.391, "static_dielectric_constant": 11.127, "refractive_index": 1.847, "tauc_gap_ev": 5.71, "bulk_modulus_gpa": 73.793, "shear_modulus_gpa": 34.865, "electronic_dielectric_constant": 3.331, "hse06_gap_between_levels_at_gamma_ev": 5.285, "failures": [], "structure_from_the_learned_potential": {"cubic_cell_side_angstrom": 11.006, "positions_angstrom": {"Hf": [[4.84, 7.578, 6.615], [8.811, 4.845, 4.323], [0.386, 10.138, 4.665], [1.183, 3.347, 9.586], [7.702, 7.326, 1.477], [7.747, 9.08, 5.093], [7.702, 1.889, 10.942], [3.674, 10.756, 2.477], [7.18, 5.104, 10.139], [1.196, 0.938, 7.842], [7.988, 7.687, 8.653], [9.845, 2.021, 2.675], [4.69, 2.157, 7.655], [10.234, 4.568, 0.77], [0.196, 8.767, 8.011], [5.347, 5.797, 3.965], [8.398, 0.008, 7.834], [3.04, 4.842, 7.116], [0.363, 8.055, 0.289], [2.495, 5.264, 1.218], [9.301, 3.747, 8.065]], "Mg": [[9.153, 10.041, 10.652]], "O": [[4.539, 9.987, 9.269], [0.172, 10.072, 10.961], [7.936, 0.836, 1.794], [0.917, 1.005, 5.853], [4.742, 3.955, 3.729], [3.83, 3.881, 0.862], [1.879, 0.291, 3.759], [0.918, 9.214, 6.205], [3.355, 8.996, 3.468], [2.812, 6.411, 2.866], [2.434, 2.88, 7.887], [8.788, 0.712, 9.7], [4.391, 1.381, 3.26], [0.08, 0.926, 1.597], [9.371, 2.716, 0.747], [8.601, 9.003, 7.08], [6.42, 3.427, 0.424], [3.203, 6.505, 10.877], [6.244, 7.384, 7.87], [0.817, 8.258, 3.575], [7.27, 9.689, 9.139], [6.164, 7.863, 5.105], [2.089, 5.082, 9.043], [8.812, 1.922, 6.835], [9.793, 4.161, 2.719], [10.464, 10.726, 7.896], [1.197, 1.312, 10.033], [3.428, 6.78, 8.037], [5.255, 4.996, 9.904], [6.97, 5.121, 4.767], [10.592, 6.267, 4.499], [5.256, 2.019, 5.686], [1.891, 9.957, 8.535], [8.602, 6.789, 3.392], [3.892, 9.263, 6.793], [4.566, 2.453, 9.685], [7.397, 9.78, 3.357], [1.322, 5.113, 6.129], [9.701, 4.725, 6.206], [9.693, 8.835, 4.46], [0.483, 2.591, 3.734], [6.059, 6.656, 2.28], [7.708, 0.06, 5.741], [6.255, 0.488, 10.767], [5.463, 10.298, 1.832], [7.808, 9.345, 0.92], [8.434, 2.637, 4.308], [6.255, 0.727, 8.137], [1.179, 3.738, 0.59], [4.05, 6.052, 5.576], [8.468, 5.539, 0.732], [10.938, 2.555, 8.148], [10.689, 6.995, 7.166], [1.313, 7.61, 9.457], [7.184, 7.168, 10.458], [2.534, 0.146, 0.928], [9.794, 0.562, 4.385], [10.415, 4.4, 9.696], [9.966, 7.957, 1.832], [3.297, 0.634, 7.55], [0.577, 6.119, 0.92], [7.833, 3.248, 9.293], [2.848, 2.645, 4.941], [8.326, 5.651, 8.511], [9.793, 8.369, 9.656], [1.966, 8.451, 1.331], [4.794, 4.064, 7.291]], "Si": [[3.449, 10.107, 8.061], [1.036, 0.395, 0.411], [7.061, 10.429, 1.914], [2.306, 7.97, 2.843], [8.642, 1.363, 5.294], [4.431, 2.51, 4.401], [2.589, 6.594, 9.411], [5.995, 10.705, 9.415], [10.147, 7.58, 3.475], [4.921, 3.616, 10.725], [1.575, 1.751, 4.523], [10.948, 5.866, 6.069]]}}, "structure_relaxed_by_dft": {"cubic_cell_side_angstrom": 10.985, "positions_angstrom": {"Hf": [[4.816, 7.562, 6.6], [8.779, 4.833, 4.307], [0.383, 10.133, 4.66], [1.178, 3.345, 9.555], [7.694, 7.35, 1.475], [7.721, 9.023, 5.062], [7.697, 1.894, 10.921], [3.668, 10.737, 2.478], [7.147, 5.108, 10.129], [1.173, 0.936, 7.823], [7.971, 7.667, 8.633], [9.821, 2.019, 2.66], [4.675, 2.159, 7.65], [10.211, 4.576, 0.761], [0.203, 8.745, 8.001], [5.318, 5.824, 3.951], [8.364, 10.984, 7.799], [3.046, 4.838, 7.106], [0.379, 8.037, 0.298], [2.486, 5.23, 1.264], [9.264, 3.741, 8.05]], "Mg": [[9.179, 10.035, 10.61]], "O": [[4.518, 9.981, 9.274], [0.206, 10.043, 10.921], [7.929, 0.841, 1.809], [0.918, 1.002, 5.828], [4.734, 3.967, 3.716], [3.814, 3.846, 0.893], [1.893, 0.293, 3.735], [0.927, 9.207, 6.197], [3.37, 8.986, 3.5], [2.847, 6.407, 2.89], [2.439, 2.877, 7.871], [8.768, 0.712, 9.663], [4.408, 1.382, 3.246], [0.076, 0.903, 1.593], [9.371, 2.709, 0.727], [8.561, 8.978, 7.044], [6.413, 3.428, 0.442], [3.179, 6.474, 10.9], [6.247, 7.335, 7.823], [0.828, 8.24, 3.583], [7.245, 9.665, 9.101], [6.108, 7.828, 5.056], [2.1, 5.07, 9.03], [8.748, 1.912, 6.815], [9.755, 4.151, 2.699], [10.432, 10.698, 7.872], [1.179, 1.311, 10.002], [3.441, 6.78, 8.045], [5.216, 4.983, 9.911], [6.946, 5.129, 4.752], [10.583, 6.24, 4.476], [5.267, 2.029, 5.681], [1.883, 9.925, 8.522], [8.58, 6.798, 3.407], [3.91, 9.271, 6.782], [4.562, 2.429, 9.689], [7.428, 9.67, 3.289], [1.315, 5.091, 6.133], [9.668, 4.712, 6.19], [9.69, 8.822, 4.475], [0.483, 2.588, 3.715], [6.057, 6.656, 2.264], [7.656, 0.034, 5.696], [6.264, 0.477, 10.77], [5.46, 10.266, 1.84], [7.811, 9.351, 0.86], [8.393, 2.636, 4.284], [6.232, 0.734, 8.134], [1.171, 3.734, 0.577], [4.025, 6.029, 5.577], [8.452, 5.551, 0.731], [10.916, 2.564, 8.105], [10.654, 6.986, 7.137], [1.314, 7.579, 9.449], [7.161, 7.164, 10.433], [2.553, 0.172, 0.912], [9.759, 0.562, 4.385], [10.386, 4.397, 9.672], [9.948, 7.956, 1.834], [3.272, 0.642, 7.542], [0.578, 6.112, 0.98], [7.797, 3.242, 9.284], [2.856, 2.642, 4.929], [8.313, 5.633, 8.499], [9.781, 8.351, 9.633], [1.979, 8.451, 1.345], [4.806, 4.071, 7.319]], "Si": [[3.44, 10.097, 8.054], [1.05, 0.399, 0.405], [7.061, 10.407, 1.883], [2.323, 7.964, 2.86], [8.579, 1.355, 5.269], [4.444, 2.515, 4.386], [2.602, 6.574, 9.417], [5.981, 10.682, 9.413], [10.139, 7.573, 3.477], [4.904, 3.596, 10.732], [1.582, 1.751, 4.503], [10.921, 5.843, 6.051]]}}, "run_times": ["melt and quench on the learned potential PET-MAD-S 1.6 (with VASP's single points, to correct its pressure), 6 runs (100 to 103 atoms): 5,166 to 7,482 s each on 4 vCPUs (AMD EPYC).", "r²SCAN+rVV10 relaxation in VASP, 6 runs (100 to 103 atoms): 341 to 962 s each on 16 vCPUs (AMD EPYC, Intel Xeon).", "r²SCAN response to a field in VASP, 4 runs (100 to 103 atoms): 939 to 3,522 s each on 16 vCPUs (AMD EPYC, Intel Xeon).", "r²SCAN+rVV10 force constants in VASP, 4 runs (100 to 103 atoms): 435 to 1,036 s each on 16 vCPUs (AMD EPYC, Intel Xeon).", "r²SCAN+rVV10 elastic constants in VASP, 6 runs (100 to 103 atoms): 742 to 2,308 s each on 16 vCPUs (AMD EPYC, Intel Xeon).", "HSE06 levels in VASP, 4 runs (100 to 103 atoms): 168 to 272 s each on 16 vCPUs (AMD EPYC).", "r²SCAN optical spectrum in VASP, 4 runs (100 to 103 atoms): 667 to 749 s each on 16 vCPUs (AMD EPYC, Intel Xeon)."]}